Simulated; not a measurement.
{"formula": "BiI3", "space_group": "R-3", "property": "relaxed structure and ground state", "method": {"name": "MS2", "program": "VASP 6.6.1", "in_general": "The crystal is relaxed with density functional theory in VASP, a plane-wave PAW code, using MS2, a meta-GGA functional, with spin. DFT starts from a learned potential's guess (PET-MAD or PET-OMat) where that lies near the starting structure, and from the starting structure too where the guess goes far. A few collinear magnetic orders are tried wherever a moment survives, and the relaxation keeps the starting symmetry unless such an order lowers it. All this is at 0 K, for perfectly ordered crystals, without zero-point energy, spin–orbit coupling, a Hubbard U or long-range dispersion forces. VASP gives the energies, forces and stresses, and our own optimiser moves the atoms and the cell, with the stress corrected for the finite cutoff. In our tests, runs on one structure settled in states up to 0.17 eV per atom apart, and volumes were up to 8% too small.", "caveats": ["Spin–orbit coupling, which is left out, may narrow this gap. In our tests on 266 insulators with bismuth, pooled over methods from PBE and r²SCAN to hybrids and G₀W₀, it took 0.45 eV off the gap in the median, and up to 1.7."]}, "values": {"volume_Å3_per_atom": 46.62, "density_g_per_cm3": 5.25, "formation_energy_eV_per_atom": -0.442, "band_gap_eV": 2.72, "least_direct_gap_eV": 2.76, "magnetic_order": "none"}, "structure": {"cell": {"a": 7.673, "c": 21.948}, "sites": [["Bi", "6c", 0, 0, 0.1667], ["I", "18f", 0.015, 0.3347, 0.9154]], "relaxed_in": "MS2", "starting_structure": "a measured one from the Crystallography Open Database", "before_relaxation": {"space_group": "R-3", "cell": {"a": 7.516, "c": 20.718}, "sites": [["Bi", "6c", 0, 0, 0.1667], ["I", "18f", 0.002, 0.3415, 0.9195]]}}, "measured": ["Measured at an unlisted temperature: a = 7.516 Å and c = 20.718 Å (Zeitschrift für Kristallographie 123, 67, 1966; COD 8104287). The relaxed volume is 10.4% larger. In the measured cell, the relaxed fractional coordinates put every atom within 0.16 Å of its measured place."], "notes_on_the_results": {"notes": ["Relaxed BiI₃: space group R-3, 8 atoms in the primitive cell, 46.62 Å³ per atom, 5.25 g/cm³", "Neighbours: Bi has 6 I (3 at 3.08 and 3 at 3.09 Å) [BiI₆ octahedron]. I has 2 Bi at 3.08 and 3.09 Å (92° apart).", "The strongest bonds, judged by their lengths, form layers, and the shortest contact between those is I–I at 4.48 Å.", "Formation energy: −0.442 eV per atom, from rhombohedral Bi (space group R-3m) and solid I₂ (space group Cmce).", "Magnetism: no moments survive from a start with parallel spins.", "Band gap (MS2): 2.72 eV, indirect, from a point near k = (0.08, 0.13, 0.91) to the zone-boundary point k = (0, 0, 1.5). At their nearest, the two edges' k-points lie 0.24 Å⁻¹ apart. The least direct gap is 2.76 eV, at the zone-boundary point k = (0, 0, 1.5). Spin–orbit coupling, which is left out, may narrow this gap. In our tests on 266 insulators with bismuth, pooled over methods from PBE and r²SCAN to hybrids and G₀W₀, it took 0.45 eV off the gap in the median, and up to 1.7. Here k is in the reciprocal axes of the conventional cell."]}, "run_times": {"this_calculation": ["VASP, MS2 single point (8 atoms, 16 k-points, spin-polarised, light settings): 2.7 min on 4 vCPUs (AMD EPYC).", "The learned potential PET-OMat, finite-difference Hessian to precondition DFT's relaxation, 2 runs (8 atoms): 10 to 12 s each on 4 vCPUs (AMD EPYC).", "VASP, MS2 relaxation (8 atoms, 16 k-points, 4 steps): 5.4 min on 4 vCPUs (AMD EPYC).", "VASP, MS2 relaxation (8 atoms, 4×4×4 k-mesh, 3 steps): 4.4 min on 16 vCPUs (AMD EPYC).", "VASP, MS2 single point with band energies (8 atoms, 3×3×3 k-mesh, bands at 84 k-points): 10 min on 4 vCPUs (Intel Xeon).", "Together these used 2.4 vCPU-hours."]}}